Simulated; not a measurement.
{"molecule": "Ta(CF3)Cl4", "what": "The cross section and rate for the ionisation of tetrachloro(trifluoromethyl)tantalum by electrons, with its polarisability, in the gas", "formula": "CCl4F3Ta", "ligands": {"CF3": "trifluoromethyl"}, "about": "Each species is calculated as one molecule in vacuum, in its lowest form found. Molecules are chosen to fill series, and some have never been made.", "series": ["The ions of TaCl4X, in the gas"], "method": {"structure": "The lowest form found of the neutral, a singlet, from starts that the learned potential OrbMol-v2 proposed. It was relaxed in ωB97X-D3(BJ), in PySCF.", "cross_section": "The binary-encounter-Bethe (BEB) model of Kim and Rudd (Phys. Rev. A 50, 3954), a formula with no fitted constant, on the binding and kinetic energies of Hartree–Fock orbitals from PySCF 2.15.1. Those are in def2-TZVP. The level with the largest share (88%) of the orbital that ωB97X-D3(BJ)'s ion lacks is moved to ωB97M-V's vertical ionisation energy, as is any that lies above that, and the others keep Hartree–Fock's energies, which are often too deep. The rates depend strongly on those levels, so they're rougher than the peak. It's the total over all the ions that a collision gives, but leaves out excitation followed by autoionisation. Orbitals of like energies are listed together. Atoms beyond Ne have that basis uncontracted, and SBKJC core potentials, after Huo and Kim (Chem. Phys. Lett. 319, 576). Ionisation from those cores is left out.", "on_G₀W₀'s_levels": "The same sum, on ωB97X-D3(BJ)'s orbitals in that basis, with their binding energies from PySCF's G₀W₀ (density-fitted, by analytic continuation), and with no level moved. Each estimates a band of the photoelectron spectrum, without spin–orbit coupling, though beyond about 20 eV a real band often breaks up into satellites. Levels that DFT puts deeper than 40 eV only keep DFT's energies, and are marked so. A level's make-up is Löwdin's, in the free atoms' orbitals.", "dipole_and_polarisability": "ωB97M-V without its VV10 term, in PySCF, with all electrons in x2c-TZVPPall and diffuse functions. The polarisability is the electronic part alone, from the dipole in small static fields."}, "checks_against_measurements": ["On 1 measured peak cross section of a transition metal's compound, BEB on Hartree–Fock's levels is off by 0.30 Å² (2.0%), but that is too few to judge. BEB on G₀W₀'s levels is off by 9.7%.", "The rates, and the cross sections away from the peak, aren't checked.", "On 23 measured first photoelectron bands of transition metals' compounds (mostly closed shells), G₀W₀ is off by a mean of 0.25 eV (2.6%) and at most 0.7 eV, which passes the limit of 5% that was set beforehand. Their deeper levels aren't checked.", "On 16 measured polarisabilities (of hydrides, halides, three metallocenes and OsO4), ωB97M-V is off by a mean of 0.31 Å³ (3.6%), which passes the limit of 6% that was set beforehand, as do its trends. It had no case like this one, so this counts as unchecked."], "vertical_ionisation_energy_eV": {"ωB97M-V": 11.05, "PBE0-D3(BJ)": 10.75, "r²SCAN-D4": 10.46, "B2GP-PLYP-D3(BJ)": 10.92}, "Hartree–Fock_orbitals_[binding_eV,kinetic_eV,electrons]": [[12.5, 40.0, 2, "moved to the ionisation energy"], [12.9, 25.9, 4], [13.3, 24.1, 2], [13.9, 35.3, 2], [14.3, 27.5, 4], [15.0, 23.2, 2], [15.1, 29.8, 2], [15.5, 21.6, 2], [15.7, 27.9, 2], [16.1, 27.7, 2], [16.5, 25.0, 2], [17.8, 93.9, 2], [18.3, 89.4, 4], [19.5, 84.0, 4], [22.3, 69.5, 4], [22.3, 75.5, 2], [26.3, 79.1, 2], [30.1, 16.2, 4], [30.8, 15.6, 4], [44.5, 105.4, 4], [47.0, 92.0, 2], [53.9, 46.5, 6], [93.0, 36.2, 2], [312.8, 436.5, 2], [716.8, 1013.4, 6]], "BEB_cross_section_Å²": {"12 eV": 0.0854, "15 eV": 0.977, "20 eV": 4.71, "30 eV": 10.8, "50 eV": 16.6, "70 eV": 18.3, "100 eV": 18.4, "200 eV": 15.3, "500 eV": 9.35, "1000 eV": 5.77}, "its_peak": {"eV": 86, "Å²": 18.5}, "BEB_rate_coefficient_for_Maxwellian_electrons_m³_per_s": {"kT = 2 eV": {"value": 1.5e-16, "with_the_methods'_highest_and_lowest_ionisation_energies": [1.5e-16, 1.8e-16]}, "kT = 3 eV": {"value": 1.8e-15, "with_the_methods'_highest_and_lowest_ionisation_energies": [1.8e-15, 2e-15]}, "kT = 5 eV": {"value": 1.6e-14, "with_the_methods'_highest_and_lowest_ionisation_energies": [1.6e-14, 1.7e-14]}, "kT = 10 eV": {"value": 1e-13, "with_the_methods'_highest_and_lowest_ionisation_energies": [1e-13, 1.1e-13]}}, "on_G₀W₀'s_levels": {"G₀W₀_levels_[binding_eV,kinetic_eV,electrons,make-up]": [[11.3, 49.9, 2, "43% Cl 3p, 22% F 2p"], [12.0, 26.8, 4, "98% Cl 3p"], [12.3, 24.6, 2, "99% Cl 3p"], [12.6, 38.0, 2, "73% Cl 3p"], [13.1, 26.1, 2, "91% Cl 3p"], [13.1, 31.5, 2, "85% Cl 3p"], [13.7, 27.1, 2, "73% Cl 3p"], [13.8, 31.3, 2, "75% Cl 3p"], [14.3, 30.8, 4, "71% Cl 3p"], [14.7, 32.6, 2, "69% Cl 3p"], [15.1, 40.0, 2, "58% Cl 3p, 22% F 2p"], [15.1, 84.0, 2, "84% F 2p"], [15.7, 69.6, 2, "67% F 2p, 24% Cl 3p"], [15.8, 81.1, 2, "84% F 2p"], [16.8, 83.0, 4, "96% F 2p"], [19.2, 60.3, 2, "61% F 2p, 27% C 2p"], [19.9, 76.3, 4, "74% F 2p"], [23.2, 83.1, 2, "57% F 2p, 20% F 2s"], [25.2, 16.3, 4, "91% Cl 3s"], [25.8, 15.6, 4, "86% Cl 3s"], [37.9, 105.8, 4, "82% F 2s"], [40.3, 90.4, 2, "70% F 2s"], [48.4, 46.4, 6, "98% Ta 5p", "DFT's"], [83.0, 36.6, 2, "98% Ta 5s", "DFT's"], [286.2, 435.9, 2, "100% C 1s", "DFT's"], [675.0, 1012.8, 6, "100% F 1s", "DFT's"]], "BEB_cross_section_Å²": {"12 eV": 0.0647, "15 eV": 1.83, "20 eV": 6.53, "30 eV": 13.6, "50 eV": 19.8, "70 eV": 21.6, "100 eV": 21.5, "200 eV": 17.6, "500 eV": 10.7, "1000 eV": 6.55}, "its_peak": {"eV": 82, "Å²": 21.7}, "BEB_rate_coefficient_for_Maxwellian_electrons_m³_per_s": {"kT = 2 eV": 2.5e-16, "kT = 3 eV": 2.7e-15, "kT = 5 eV": 2.2e-14, "kT = 10 eV": 1.3e-13}, "agreement": "Its first level, at 11.27 eV, is 2% above ωB97M-V's vertical ionisation energy. Its peak is 17% above that on Hartree–Fock's levels, and its rate at kT = 3 eV is 49% above theirs."}, "in_ωB97M-V": {"dipole_moment_D": 2.0, "mean_polarisability_Å³": 17.3}, "atoms_in_ωB97X-D3(BJ)_Å": "Ta 0.000 0.000 0.000; F 1.283 -0.345 2.851; C 0.415 -0.916 2.008; F -0.859 -0.637 2.481; F 0.600 -2.235 2.130; Cl 1.504 0.103 -1.675; Cl -0.651 -2.140 -0.479; Cl 0.781 1.874 1.055; Cl -2.027 0.897 -0.454", "run_times": ["ωB97X-D3(BJ) relaxations of a neutral species, with its vibrations, and its single points in four functionals and with spin–orbit coupling, and its ions at that structure, its Hartree–Fock orbitals and its dipole in small fields, in PySCF (9 atoms): 1,647 s on 8 vCPUs (AMD EPYC).", "ωB97X-D3(BJ) single points of a neutral and its cation, with the neutral's Hartree–Fock orbitals and G0W0 levels, in PySCF (9 atoms): 263 s on 8 vCPUs (Intel Xeon)."]}